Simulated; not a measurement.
{"formula": "Sr2NiRh3Sn4", "space_group": "P-4m2", "property": "plasma frequency and Fermi velocity", "method": {"name": "r²SCAN", "program": "The DFT code and BoltzTraP2 26.3.1", "known_error": "In our tests on 28 metals, its plasma frequencies missed the measured ones by 13% in the median and were mostly too high, most of all in the magnets Fe and FeSn, at 1.7 and 2.6 times the measured."}, "notes": ["BoltzTraP2 interpolated the bands from 600 irreducible k-points. The sums over the Fermi surface are at 300 K, without spin–orbit coupling. The plasma frequency is Drude's, unscreened. All electrons are taken to have one mean free path λ, which isn't calculated. Correlations that make electrons heavier are left out."], "structure": {"cell": {"a": 4.59, "c": 10.458}, "sites": [["Sr", "2g", 0, 0.5, 0.2412], ["Ni", "1a", 0, 0, 0], ["Rh", "1b", 0.5, 0.5, 0], ["Rh", "2g", 0, 0.5, 0.6301], ["Sn", "1c", 0.5, 0.5, 0.5], ["Sn", "1d", 0, 0, 0.5], ["Sn", "2g", 0, 0.5, 0.8828]], "relaxed_in": "r²SCAN", "starting_structure": "a calculated one from the Alexandria database"}, "values": {"plasma_frequency_eV": 4.04, "rms_fermi_velocity_1e5_m_per_s": 4.53, "resistivity_times_mean_free_path_1e-16_ohm_m2": 14.5, "lowest_plasma_frequency_eV": 2.52, "highest_plasma_frequency_eV": 4.61, "resistivity_times_mean_free_path_along_best_axis_1e-16_ohm_m2": 11.1, "resistivity_times_mean_free_path_along_worst_axis_1e-16_ohm_m2": 36.4}, "ground_state": {"method": "r²SCAN", "program": "dft", "energy_above_hull_meV_per_atom": 36, "magnetic_order": "none"}, "notes_on_the_results": {"notes": ["The plasma frequency is 4.61 eV in the ab plane and 2.52 along c, with a root mean square of 4.04. On their own k-mesh, these sums have 0.67 states per eV and atom at the Fermi level.", "The resistivity times λ is 11.1 × 10⁻¹⁶ Ω m² in the ab plane and 36.4 along c, with a harmonic mean of 14.5."]}, "run_times": {"this_property": ["r²SCAN single point with band energies (10 atoms, 196 k-points, bands at 42 k-points): 33 s on 4 vCPUs (AMD EPYC).", "r²SCAN single point with band energies, 6 runs (10 atoms, 196 k-points): from 16 s (bands at 105 k-points) to 48 s (bands at 320 k-points) on 16 vCPUs (AMD EPYC), summing to 3.0 min.", "BoltzTraP2, band interpolation and Boltzmann transport, 4 runs (10 atoms, 9 bands): from 4 s (234 irreducible k-points) to 6 s (600 irreducible k-points) on 4 vCPUs (Intel Xeon), summing to 20 s.", "Together these used 51 vCPU-minutes."]}}